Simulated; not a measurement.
{"formula": "Ca2Pt4Ga3Sb", "space_group": "P-4m2", "property": "relaxed structure and formation energy", "method": {"name": "r²SCAN", "program": "our DFT code", "known_error": "On alloys and other crystals with few anions or none in our tests, it missed measured formation enthalpies by 0.05 eV per atom and volumes by 1.5% on average. Its competing phases and elements may have used any of our builds. Put on one zero, their energies agreed within 0.13 meV per atom in nine of ten, but about one magnetic run in fifty ended in another state."}, "notes": ["A learned potential took the relaxation's first steps, and DFT finished it. No distortion of lower symmetry was looked for, except any that an order of spins or orbitals brings, so the crystal may be unstable against one.", "The values with spin–orbit coupling rest on a further run, with no atom moved. All the others leave it out. In our tests on six compounds, our DFT code and VASP differed by 0.01 eV per atom on average in the coupling's effect on the formation energy.", "The hull is built from a list of measured and predicted phases of these elements, in the same method. Most of those were relaxed by a learned potential and then loosely by DFT, which in a few left the potential's cell as it was.", "In our tests the cohesive energies of 22 transition metals missed by 0.4 eV per atom on average, and a compound carries its elements' errors in proportion.", "The states at the Fermi level are averaged over about 0.1 eV.", "A label such as Pt1 counts that element's sites, in the structure's order.", "Our list of phases has no other structure of this formula, so none was compared."], "caution": "Some of these results are doubtful; see the notes after them.", "values": {"formation_energy_eV_per_atom": -0.888, "energy_above_hull_meV_per_atom": 57, "cohesive_energy_eV_per_atom": 4.68, "band_gap_eV": 0.0, "states_at_fermi_level_per_eV_per_atom": 0.48, "unenhanced_sommerfeld_coefficient_mJ_per_K2_per_mol_of_atoms": 1.12, "density_g_per_cm3": 10.06, "volume_Å3_per_atom": 19.67, "magnetic_order": "none", "formation_energy_with_spin_orbit_eV_per_atom": -0.861, "band_gap_with_spin_orbit_eV": 0.0, "states_at_fermi_level_with_spin_orbit_per_eV_per_atom": 0.48, "dimensions_of_bonding": 3, "is_polar": false, "nearest_neighbours_Å": {"Pt–Ga": 2.45, "Pt–Sb": 2.62, "Ca–Pt": 3.29}, "neighbours": {"Ca": "8 Pt (4 at 3.29 and 4 at 3.33 Å), 6 Ga (4 at 3.32 and 2 at 3.47 Å) and 2 Sb at 3.47 Å", "Pt1 and Pt2": "4 Ga at 2.52 Å, 4 Pt at 3.09 Å and 4 Ca at 3.29 Å [distorted cuboctahedron]", "Pt3": "3 Ga (1 at 2.45 and 2 at 2.62 Å), 2 Sb at 2.62 Å and 4 Ca at 3.33 Å", "Ga1": "4 Pt at 2.62 Å, 4 Sb at 3.09 Å and 4 Ca at 3.47 Å [distorted cuboctahedron]", "Ga2": "5 Pt (1 at 2.45 and 4 at 2.52 Å) and 4 Ca at 3.32 Å", "Sb": "4 Pt at 2.62 Å, 4 Ga at 3.09 Å and 4 Ca at 3.47 Å [distorted cuboctahedron]"}, "shortest_distances_of_other_pairs_Å": {"Ga–Ga": 3.98}, "lowest_mixture_of_other_formulas": [{"formula": "CaPt2Ga2", "space_group": "P4/nmm", "share_of_atoms": 0.5, "formation_energy_eV_per_atom": -0.955, "structure_is_from": "OQMD"}, {"formula": "CaPtSb", "space_group": "Pnma", "share_of_atoms": 0.3, "formation_energy_eV_per_atom": -1.086, "structure_is_from": "the Materials Project"}, {"formula": "PtGa", "space_group": "P6_3/mmc", "share_of_atoms": 0.2, "formation_energy_eV_per_atom": -0.708, "structure_is_from": "Alexandria"}], "energy_above_that_mixture_meV_per_atom": 57}, "structure": {"cell": {"a": 4.367, "c": 10.318}, "sites": [["Ca", "2g", 0, 0.5, 0.239], ["Pt", "1a", 0, 0, 0], ["Pt", "1b", 0.5, 0.5, 0], ["Pt", "2g", 0, 0.5, 0.6401], ["Ga", "1c", 0.5, 0.5, 0.5], ["Ga", "2g", 0, 0.5, 0.8779], ["Sb", "1d", 0, 0, 0.5]], "relaxed_in": "r²SCAN", "before_relaxation": {"source": "a calculated one from the Alexandria database", "space_group": "P-4m2", "cell": {"a": 4.252, "c": 11.029}, "sites": [["Ca", "2g", 0, 0.5, 0.2439], ["Pt", "1a", 0, 0, 0], ["Pt", "1b", 0.5, 0.5, 0], ["Pt", "2g", 0, 0.5, 0.6461], ["Ga", "1c", 0.5, 0.5, 0.5], ["Ga", "2g", 0, 0.5, 0.8703], ["Sb", "1d", 0, 0, 0.5]]}}, "notes_on_the_results": {"notes": ["In a separate calculation of its elastic constants at 0 K, a strain lowered the structure's energy, so it came out mechanically unstable. These values are for it undistorted.", "The formation energy is relative to fcc Ca, fcc Pt, α-Ga and rhombohedral Sb.", "No lower state came from starting with parallel or opposed spins. The first, coarse run had moments, which died in the relaxation."]}, "run_times": {"relaxation_and_ground_state": ["The learned potential PET-MAD, first guess at the structure, which DFT may not use (10 atoms): 13 s on 4 vCPUs (AMD EPYC).", "Our DFT code, r²SCAN single point, 9 runs (10 atoms): from 11 s (196 k-points, light settings) to 27 s (192 k-points, spin-polarised, light settings) on 4 vCPUs (AMD EPYC), summing to 2.8 min.", "Our DFT code, r²SCAN single point, 3 runs (20 atoms, spin-polarised, light settings): from 22 s (98 k-points) to 36 s (128 k-points) on 16 vCPUs (AMD EPYC), summing to 80 s.", "Our DFT code, r²SCAN relaxation, 2 runs (10 atoms, 196 k-points, spin-polarised, 5 steps): 14 to 20 s each on 16 vCPUs (AMD EPYC).", "Our DFT code, r²SCAN single point with band energies (10 atoms, 256 k-points, bands at 115 k-points): 21 s on 16 vCPUs (AMD EPYC).", "Our DFT code, r²SCAN single point with density of states (10 atoms, 147 k-points, 1,176-point k-mesh for the density of states): 15 s on 16 vCPUs (AMD EPYC).", "Our DFT code, r²SCAN+SOC single point with density of states (10 atoms, 147 k-points, 1,176-point k-mesh for the density of states): 47 s on 16 vCPUs (AMD EPYC).", "Together these used 65 vCPU-minutes."]}}